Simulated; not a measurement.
{"series": "Ru(cymene)(chd)* → Ru(cyclo[CH2CHCHCHCHCH])(cymene)* + H* (cymene is p-cymene, C10H14) (chd is 1,3-cyclohexadiene, C6H8) on Ru(10-15)", "what_changes": "the layer that covers the face", "about": "These values are gathered from the members' own records, and the series may have further members that aren't given here. A pair of members is compared in the methods that have both. The methods disagree on it if two put it in opposite orders, each by more than any stated margin, and it's otherwise too close to tell if one is within that margin. Signs are counted likewise. A percentage is null where the mean size is within the margin. Agreement between methods doesn't show that they're right.", "quantities": [{"quantity": "the top above the free molecule, in eV", "methods_and_checks": ["Plane-wave PAW DFT. rev-vdW-DF2 made the structures and vibrations, from starts that learned potentials proposed, and r²SCAN+rVV10, optB88-vdW and RPBE are single points on those structures. optB88-vdW is close kin to rev-vdW-DF2, so their agreement shows little. RPBE has no dispersion, so it binds large fragments too weakly, to the slab and to each other. A star marks what is adsorbed. Energies are electronic, with no zero-point energy unless they say so. PET-MAD ran with D3 dispersion. A covered cell keeps its whole layer, and no barrier to getting through that is counted. Against 15 barriers of small molecules on Ru, Rh, Ir and NiAl, derived from measurements (three are those of functionals that match molecular beams, one of them RPBE), the mean absolute error was 0.41 eV (46% of the mean size) in rev-vdW-DF2, 0.50 (55%) in r²SCAN+rVV10, 0.35 (39%) in optB88-vdW and 0.16 (18%) in RPBE. On average rev-vdW-DF2 put the 7 from the gas 0.56 eV (77%) too low, the 5 splittings on the surface 0.29 eV (31%) too low and the 3 recombinations 0.28 eV (22%) too high. In rev-vdW-DF2, 29 differences between them of over 0.2 eV (0.87 on average) were 58% off, and 86% had the right sign. So rev-vdW-DF2 missed our pass mark (0.2 eV and 25%, with differences under 50% off and 85% right in sign). RPBE met it. Trends between faces are barely tested. No measured case had a halogen, a precursor or a large ligand, or was on Mo or a silicide. That check is of clean faces. Among spectators only two values were checked, water's binding among O on Ru and CO's barrier to burning among O on Rh (with 0.44 of a layer, against the measured 0.5), and the mean absolute error was 0.18 eV (20% of the mean size) in rev-vdW-DF2, 0.33 (37%) in r²SCAN+rVV10, 0.18 (21%) in optB88-vdW and 0.27 (30%) in RPBE. These are too few for a pass."], "members": [{"member": "none", "rev-vdW-DF2": -5.59, "r²SCAN+rVV10": -6.35, "optB88-vdW": -5.35, "RPBE": -1.85}, {"member": "cymene*, 1 in the cell, or 0.6 a nm² (cymene is p-cymene, C10H14)", "note": "Its own record lists doubts. ", "rev-vdW-DF2": -4.6, "r²SCAN+rVV10": -5.26, "optB88-vdW": -4.38, "RPBE": -0.16}, {"member": "CO*, 10 in the cell, or 5.9 a nm²", "note": "Its own record lists doubts.", "rev-vdW-DF2": -3.89, "r²SCAN+rVV10": -4.88, "optB88-vdW": -3.61, "RPBE": 1.87}, {"member": "NH*, 10 in the cell, or 5.9 a nm²", "note": "Its own record lists doubts. ", "rev-vdW-DF2": -2.1, "r²SCAN+rVV10": -2.59, "optB88-vdW": -2.04, "RPBE": 2.16}, {"member": "O*, 10 in the cell, or 5.9 a nm²", "note": "Its own record lists doubts. ", "rev-vdW-DF2": -2.56, "r²SCAN+rVV10": -2.95, "optB88-vdW": -2.6, "RPBE": 1.3}, {"member": "H*, 20 in the cell, or 11.8 a nm²", "note": "On the lowest proposed path DFT found no saddle, and its start relaxed straight to the products. Its own record lists doubts.", "rev-vdW-DF2": -3.42, "r²SCAN+rVV10": -4.09, "optB88-vdW": -3.01, "RPBE": 0.66}], "agreement": {"margin": 0.05, "all methods but RPBE": {"on_each_member's_sign": {"agree": 6, "disagree": 0}, "on_each_pair's_order": {"agree": 15, "disagree": 0}}, "all methods": {"on_each_member's_sign": {"agree": 2, "disagree": 4}, "on_each_pair's_order": {"agree": 13, "disagree": 2}}, "r²SCAN+rVV10 against rev-vdW-DF2": {"on_each_member's_sign": {"agree": 6, "disagree": 0}, "on_each_pair's_order": {"agree": 15, "disagree": 0}, "mean_difference": -0.66, "mean_absolute_difference_as_percent_of_the_mean_size": 17.9, "mean_absolute_difference_in_changes_between_members_as_percent_of_their_mean_size": 15.9}, "optB88-vdW against rev-vdW-DF2": {"on_each_member's_sign": {"agree": 6, "disagree": 0}, "on_each_pair's_order": {"agree": 15, "disagree": 0}, "mean_difference": 0.195, "mean_absolute_difference_as_percent_of_the_mean_size": 5.6, "mean_absolute_difference_in_changes_between_members_as_percent_of_their_mean_size": 12.2}, "RPBE against rev-vdW-DF2": {"on_each_member's_sign": {"agree": 2, "disagree": 4}, "on_each_pair's_order": {"agree": 13, "disagree": 2}, "mean_difference": 4.36, "mean_absolute_difference_as_percent_of_the_mean_size": 118.0, "mean_absolute_difference_in_changes_between_members_as_percent_of_their_mean_size": 50.0}}}]}